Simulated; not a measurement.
{"formula": "SrAu2Al5", "space_group": "Immm", "property": "orbital make-up of the electronic states", "method": {"name": "r²SCAN, with Löwdin's projections of the states", "program": "our DFT code", "known_error": "In our tests on 61 crystals, our DFT code and VASP agreed within 0.05 eV on a centre and 1 point on a share nine times in ten, but another choice of orbitals often changes a share by 10 to 60% of itself, and typically moves a centre by 0.1 eV, or by 0.3 for an early metal's d and 0.7 for a metal's p."}, "notes": ["Our DFT code projects the states on free atoms' orbitals, made orthogonal by Löwdin's method, and our own script averages over energy, so counts and shares are approximate.", "A shell's centre is the mean energy of the middle 80% of its filled states, over all its element's atoms, and its marks are the means around their 10% and 90% points. Its count includes its share of the bonds, so a formally empty shell has one too.", "Energies are from the Fermi level, and states are counted down to −12 eV, or −17 for Al 3p. A shell may have gaps between its marks, so its centre is a mean and needn't be a level. Weight in a distant band can pull a mark far out, and the centre too.", "Densities of states are of both spins, and are converged to about 5%, except beside narrow peaks and in dips. Those at the Fermi level are averaged over about 0.1 eV, so beside a steep edge they take in its tail.", "The rest of the states lies in shells that aren't named, such as most elements' outer s, or in no orbital, as between the atoms. Most metals' empty p shells aren't projected on, so their neighbours' counts and shares take in part of that weight.", "The empty d shell of Sr is projected on for the shares, and not for the counts.", "The d shell of Sr is wide enough to take in part of the neighbours' states, so its weight at the Fermi level can be too high.", "These states are calculated without spin–orbit coupling, which would split Au 5d."], "structure": {"cell": {"a": 4.172, "b": 7.441, "c": 10.063}, "sites": [["Sr", "2a", 0, 0, 0], ["Au", "4j", 0.5, 0, 0.2532], ["Al", "2d", 0.5, 0, 0.5], ["Al", "8l", 0, 0.1864, 0.3544]], "relaxed_in": "r²SCAN", "starting_structure": "a calculated one from the Open Quantum Materials Database"}, "values": {"filled_shells": {"Au 5d": {"electrons_per_atom": 9.6, "centre_eV": -6.26, "lower_mark_eV": -7.2, "upper_mark_eV": -4.6}, "Al 3p": {"electrons_per_atom": 2.4, "centre_eV": -3.82, "lower_mark_eV": -8.2, "upper_mark_eV": -0.9}}, "states_at_the_fermi_level_per_eV_per_atom": 0.26, "mean_states_per_eV_per_atom_in_ranges_from_the_fermi_level": {"−1.5 to 0 eV": 0.3, "−0.3 to 0 eV": 0.25, "0 to 0.3 eV": 0.29, "0 to 1.5 eV": 0.27}, "shares_at_the_fermi_level_percent": {"Al 3p": 59, "Sr 4d": 11, "Au 5d": 7, "the rest": 23}, "states_at_the_fermi_level_per_eV_per_atom_of_its_element": {"Sr 4d": 0.24, "Au 5d": 0.068, "Al 3p": 0.24}}, "ground_state": {"method": "r²SCAN", "program": "our DFT code", "energy_above_hull_meV_per_atom": 14, "magnetic_order": "none"}, "notes_on_the_results": {"notes": ["Within 1.5 eV of the Fermi level the density of states, per eV and atom and averaged over about 0.1 eV, is highest (0.44) at the upper end of that range. Within 1.5 eV of the Fermi level it is lowest (0.18) at +0.95 eV."]}, "run_times": {"this_property": ["Our DFT code, r²SCAN single point with density of states, 2 runs (8 atoms, 10×10×10 k-mesh, 18×18×18 k-mesh for the density of states): 38 to 41 s each on 16 vCPUs (AMD EPYC).", "Of these, the runs added for the analysis of the shells (methods run: r²SCAN) used 11 vCPU-minutes.", "Of these, the runs added for the analysis of the Fermi level (methods run: r²SCAN) used 10 vCPU-minutes.", "A calculation may also rest on runs that weren't added for it."]}}